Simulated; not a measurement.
{"material": "amorphous Hf₇₇Ti₁₂Si₁₁ oxide", "nominal_atomic_percent": {"Hf": 25.67, "O": 66.67, "Si": 3.67, "Ti": 4.0}, "how_its_cells_were_made": "The learned potential PET-MAD-S 1.6 cooled 6 melts of about 100 atoms (starting temperature 4100 to 4500 K) at 91 to 98 K/ps, with its pressure corrected to DFT's, to 45% of their starting temperature, and then to 300 K in a few ps. VASP, in r²SCAN+rVV10 without spin, then relaxed each glass's atoms and volume at 0 K. Springs kept the hot anions from pairing. So fast a quench leaves more disorder than a real glass has, and the composition may really crystallise or unmix.", "cell": "Number 4 of 6. One cell's values scatter about the glass's.", "atoms_in_the_cell": {"Hf": 25, "O": 66, "Si": 4, "Ti": 4}, "structure": {"method": "A learned potential's quench, last relaxed in r²SCAN+rVV10 by our DFT code.", "cubic_cell_side_angstrom": 10.841, "positions_angstrom": {"Hf": [[6.53, 9.91, 5.88], [9.39, 0.28, 6.29], [6.08, 9.14, 0.48], [8.18, 4.63, 5.17], [9.73, 7.75, 5.43], [1.3, 9.87, 4.31], [2.38, 8.81, 9.96], [4.19, 10.38, 3.55], [8.06, 0.79, 0.45], [0.02, 4.9, 3.12], [2.52, 2.39, 2.52], [8.31, 8.8, 8.45], [8.05, 2.06, 3.49], [6.2, 0.91, 8.67], [5.02, 8.06, 8.4], [0.08, 3.85, 7.87], [5.24, 2.22, 0.7], [0.22, 0.66, 8.97], [8.97, 9.83, 2.97], [5.03, 2.47, 5.7], [6.23, 5.9, 10.62], [7.72, 3.71, 8.65], [6.19, 7.38, 3.44], [2.11, 7.06, 6.86], [2.42, 6.96, 2.45]], "O": [[0.69, 0.69, 5.53], [9.5, 7.93, 9.83], [6.35, 7.11, 1.39], [3.69, 1.59, 6.91], [0.14, 9.98, 2.29], [10.59, 5.56, 9.55], [10.05, 0.48, 10.76], [1.99, 10.81, 8.42], [7.69, 10.45, 9.42], [7.0, 2.06, 1.78], [9.63, 3.34, 9.66], [2.35, 0.54, 3.47], [1.24, 2.56, 9.09], [10.14, 9.67, 4.64], [0.74, 2.87, 3.67], [3.45, 4.17, 8.66], [6.87, 3.03, 4.87], [2.7, 8.76, 3.27], [2.19, 4.76, 2.8], [7.87, 0.08, 4.35], [0.85, 3.29, 6.16], [2.4, 6.05, 5.08], [4.18, 6.67, 7.06], [8.92, 4.23, 7.11], [4.6, 6.38, 9.5], [5.32, 0.58, 4.9], [9.62, 7.19, 7.46], [3.12, 8.67, 7.92], [9.52, 2.05, 5.08], [5.98, 0.32, 0.13], [10.32, 4.65, 1.21], [3.01, 9.98, 5.5], [1.38, 10.27, 10.81], [5.14, 10.27, 7.59], [0.51, 6.82, 2.88], [5.23, 9.23, 2.25], [6.9, 6.0, 4.72], [4.6, 4.47, 6.01], [7.46, 0.6, 6.99], [10.05, 10.08, 7.97], [6.61, 8.29, 7.24], [7.91, 9.73, 1.24], [8.14, 5.12, 10.38], [4.31, 1.26, 2.21], [1.08, 5.53, 7.44], [4.46, 1.71, 9.6], [8.48, 9.19, 6.29], [9.85, 5.8, 4.84], [8.91, 3.93, 3.42], [8.21, 8.1, 3.72], [6.51, 5.27, 8.43], [10.04, 1.75, 7.66], [1.09, 1.6, 1.35], [4.39, 6.26, 3.28], [5.42, 8.78, 4.66], [3.76, 3.06, 4.16], [3.22, 3.04, 0.62], [1.08, 7.73, 8.77], [6.16, 2.76, 7.62], [6.74, 7.93, 9.74], [4.38, 9.13, 10.13], [7.26, 2.19, 9.93], [2.41, 7.5, 0.58], [5.64, 4.17, 0.41], [9.2, 0.96, 2.23], [0.86, 8.16, 5.7]], "Si": [[10.46, 7.06, 8.89], [0.33, 2.23, 5.1], [0.42, 0.19, 1.06], [9.68, 4.68, 10.6]], "Ti": [[2.98, 2.79, 9.66], [3.59, 4.98, 4.38], [3.29, 10.68, 7.14], [4.75, 5.11, 7.82]]}}, "density": {"method": "The volume that VASP's r²SCAN+rVV10 gave after the learned potential's quench.", "known_error": "It was 4% from the measured density (root mean square) in 45 oxide glasses and dense films.", "g_per_cm3": 7.59}, "thermal_conductivity": {"method": "Calculated by the harmonic theory of Allen and Feldman, in r²SCAN+rVV10 without spin, by our plane-wave PAW DFT code. That relaxed the cell's atoms again at its volume, to 0.003 eV/Å, and found its force constants by perturbation theory, at 500 eV and Γ. They were interpolated to 4×4×4 wavevectors, with the long-ranged forces of the Born charges. A mode's diffusivity sums its couplings to the others by the heat flux, and we gave that sum's delta function a Gaussian's standard deviation of 1.2 meV, which is four spacings of the lower half of the modes. The modes have Bose–Einstein statistics, and the structure is frozen at every temperature. Anharmonicity, the long free paths of sound waves, any electrons' heat and a film's interfaces are left out.", "known_error": "It usually reads low, and it failed its check on films. For about 55 bulk oxide glasses at room temperature, it gave a median 0.8 of the measured value, and 0.65 to 1.1 for eight in ten. About a quarter of those were measured as diffusivities, which we multiplied by our own heat capacities. For 19 oxide and nitride films the median was 0.8 too, but that range was 0.5 to 1.6, and it predicted the changes between one laboratory's films no better than assuming none. In–Zn and In–Ga–Zn oxides read 0.45 to 0.75, and no oxide of Hf or Zr could be checked. Other temperatures are nearly unchecked, and the cold values can be much lower still, as Si₃N₄'s was at 100 K.", "at_300_k_w_per_m_k": 0.785, "along_x_y_and_z_at_300_k_w_per_m_k": [0.804, 0.756, 0.794], "by_temperature_w_per_m_k": {"100 K": 0.391, "150 K": 0.535, "200 K": 0.644, "250 K": 0.726, "300 K": 0.785, "400 K": 0.861, "500 K": 0.904, "600 K": 0.931}}, "dielectric_response": {"method": "Perturbation theory in r²SCAN+rVV10 by our DFT code, on a shifted 2×2×2 mesh, with the ions' part from the harmonic modes at Γ. One soft mode can dominate that part in a cell.", "known_error": "These weren't themselves checked against measurements. In 356 oxide cells both constants were a median 2% above those of a method in VASP, whose static constant erred by about 25% against measured oxides. That one was 1.6 to 1.8 times too high for five of nine films with much La or Zr, and only 0.4 to 0.6 of the four highest measured constants, those of Nb₂O₅, SrTa₂O₆, LaLuO₃ and a bismuth borate.", "electronic_dielectric_constant": 4.02, "static_dielectric_constant": 14.8, "mean_born_charges_e": {"Hf": 4.94, "O": -2.37, "Si": 3.61, "Ti": 4.56}}, "run_times": ["r²SCAN+rVV10 relaxation, perturbation theory with a field and Allen–Feldman sums in our DFT code (99 atoms): 813 s on 16 vCPUs (AMD EPYC)."]}